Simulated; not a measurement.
{"formula": "BaYCoMnO5", "space_group": "P4mm", "property": "Bader charges", "method": {"name": "r²SCAN+U (U = 2.3 eV on Co and 1.7 eV on Mn), with Bader's analysis of the density", "program": "our DFT code", "known_error": "In our tests on over 100 crystals, our DFT code's and VASP's mean charges of an element differed by 0.01 e in the median, and by about 0.3 e at most, in perchlorates, where our DFT code's match a calculation with all the electrons."}, "notes": ["A Bader charge is not an oxidation state: in a salt it's usually smaller, and in an alloy it also counts how the atoms share the space.", "Our own script averages the atoms' charges, and gives any maximum of the density on a bond between two like atoms of a non-metal or metalloid to those atoms.", "Electrons between the atoms, as in an electride, count as an atom's unless the density has a maximum there.", "The remaining notes are on the crystal's structure and ground state.", "r²SCAN+U can choose the wrong magnetic order, or give one to a crystal that really has none.", "With a U, an order of the d orbitals can distort a crystal far more than it really does."], "caution": "The crystal's structure or ground state is in some doubt; see the notes after the results.", "values": {"mean_charges_e": {"Ba": 1.56, "Y": 2.24, "Co": 1.34, "Mn": 1.66, "O": -1.36}, "mean_basin_volumes_Å3": {"Ba": 21.8, "Y": 12.0, "Co": 9.4, "Mn": 9.2, "O": 12.6}}, "structure": {"cell": {"a": 3.899, "c": 7.587}, "sites": [["Ba", "1a", 0, 0, 0], ["Y", "1a", 0, 0, 0.4823], ["Co", "1b", 0.5, 0.5, 0.2537], ["Mn", "1b", 0.5, 0.5, 0.7241], ["O", "1b", 0.5, 0.5, 0.9886], ["O", "2c", 0.5, 0, 0.3067], ["O", "2c", 0.5, 0, 0.6778]], "relaxed_in": "r²SCAN+U (U = 2.3 eV on Co and 1.7 eV on Mn)", "starting_structure": "a calculated one from the Materials Project"}, "ground_state": {"method": "r²SCAN+U", "program": "our DFT code", "energy_above_hull_meV_per_atom": 39, "magnetic_order": "ferrimagnetic", "kind_of_order_is_decided_in_this_method": false}, "notes_on_the_results": {"notes": ["The remaining notes are on the crystal's structure and ground state.", "The crystal's relaxation began in space group Cmm2 with 18 atoms in the primitive cell, and ended within 0.03 Å of the higher symmetry of space group P4mm.", "Another structure of this formula, one from the Materials Project in space group P4/nmm, lies 30 meV per atom below the crystal.", "The crystal comes out as a metal with its U, which suits insulators: a U favours moments, and an order of charges or orbitals that would open a gap can be missed."]}, "run_times": {"this_property": ["Our DFT code, r²SCAN+U single point with Bader charges (18 atoms, 392 k-points, spin-polarised): 2.4 min on 16 vCPUs (AMD EPYC)."]}}